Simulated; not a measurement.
{"formula": "K2Mg2SeS2", "space_group": "C2/m", "property": "relaxed structure and formation energy", "method": {"name": "r²SCAN+rVV10", "program": "dft"}, "notes": ["A learned potential took the relaxation's first steps, and DFT finished it. No distortion of lower symmetry was looked for, except any that an order of spins or orbitals brings, so the crystal may be unstable against one.", "The hull is built from a list of measured and predicted phases of these elements, in the same method. Most of those were relaxed by a learned potential and then loosely by DFT, which in a few left the potential's cell as it was.", "The formation energy is relative to bcc K, hcp Mg, trigonal Se and orthorhombic S₈.", "Our list of phases has no other structure of this formula, so none was compared.", "The gap in r²SCAN+rVV10 is typically 20 to 30% too narrow, by our tests."], "structure": {"cell": {"a": 13.903, "b": 4.053, "c": 8.061, "beta": 124.34}, "sites": [["K", "4i", 0.4417, 0, 0.2377], ["Mg", "4i", 0.1973, 0, 0.317], ["Se", "2a", 0, 0, 0], ["S", "4i", 0.1826, 0, 0.6131]], "relaxed_in": "r²SCAN+rVV10", "before_relaxation": {"source": "a calculated one from the Alexandria database", "space_group": "C2/m", "cell": {"a": 14.171, "b": 4.119, "c": 8.111, "beta": 124.01}, "sites": [["K", "4i", 0.4346, 0, 0.2248], ["Mg", "4i", 0.1958, 0, 0.3183], ["Se", "2a", 0, 0, 0], ["S", "4i", 0.1884, 0, 0.6211]]}}, "values": {"formation_energy_eV_per_atom": -1.509, "energy_above_hull_meV_per_atom": 42, "cohesive_energy_eV_per_atom": 3.56, "band_gap_eV": 2.25, "gap_is_direct": false, "least_direct_gap_eV": 2.29, "density_g_per_cm3": 2.39, "volume_Å3_per_atom": 26.79, "magnetic_order": "none", "dimensions_of_bonding": 3, "is_polar": false, "nearest_neighbours_Å": {"Mg–S": 2.48, "Mg–Se": 2.48, "K–Se": 3.19}, "neighbours": {"K": "2 Se at 3.19 Å, 4 S (2 at 3.30 and 2 at 3.61 Å) and 1 K at 3.58 Å [distorted KSe₂S₄ trigonal prism; 1 more S at 4.23 Å]", "Mg": "3 S (2 at 2.48 and 1 at 2.51 Å) and 1 Se at 2.48 Å [MgS₃Se tetrahedron, angles 101 to 116°]", "Se": "2 Mg at 2.48 Å (180° apart) and 4 K at 3.19 Å", "S": "3 Mg (2 at 2.48 and 1 at 2.51 Å) and 4 K (2 at 3.30 and 2 at 3.61 Å)"}, "shortest_distances_of_other_pairs_Å": {"Mg–Mg": 3.17, "K–Mg": 3.8}, "lowest_mixture_of_other_formulas": [{"formula": "K2MgS2", "space_group": "Ibam", "share_of_atoms": 0.357, "formation_energy_eV_per_atom": -1.523, "structure_is_by_analogy": true}, {"formula": "K2MgSe2", "space_group": "Ibam", "share_of_atoms": 0.357, "formation_energy_eV_per_atom": -1.46, "structure_is_by_analogy": true}, {"formula": "MgS", "space_group": "Fm-3m", "share_of_atoms": 0.286, "formation_energy_eV_per_atom": -1.699, "structure_is_from": "the Materials Project"}], "energy_above_that_mixture_meV_per_atom": 42}, "notes_on_the_results": {"notes": ["Through its 1 Se and 3 S, Mg shares edges with 2 Mg, and corners with 3 Mg (Mg–S/Se–Mg 110 to 180°). That count leaves out K.", "No moments survive from a start with parallel spins.", "The band gap is indirect, from the zone-boundary point k = (0, 0, 0.5) to Γ. The least direct gap lies at Γ. Here k is in the reciprocal axes of the conventional cell."], "on_the_method": {"known_error": "On compounds with a large volume per atom in our tests, it missed measured formation enthalpies by 0.06 eV per atom and volumes by 1.7% on average. Its competing phases and elements may have used any of our builds. Put on one zero, their energies agreed within 0.13 meV per atom in nine of ten, but about one magnetic run in fifty ended in another state."}}, "run_times": {"relaxation_and_ground_state": ["The learned potential PET-MAD, first guess at the structure, which DFT may not use (7 atoms): 13 s on 4 vCPUs (AMD EPYC).", "r²SCAN+rVV10 single point, 2 runs (7 atoms): 14 s (48 k-points, spin-polarised) and 20 s (225 k-points) on 4 vCPUs (Intel Xeon).", "r²SCAN+rVV10 relaxation (7 atoms, 48 k-points, 5 steps): 18 s on 4 vCPUs (Intel Xeon).", "r²SCAN+rVV10 single point with band energies, 2 runs (7 atoms, 48 k-points): 12 s (bands at 20 k-points) and 23 s (bands at 103 k-points) on 4 vCPUs (Intel Xeon).", "Together these used 6.7 vCPU-minutes."]}}